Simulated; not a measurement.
{"formula": "TaV2", "space_group": "Fd-3m", "property": "core-level shift in X-ray photoemission", "of": {"line": "Ta 4f", "reference": "tantalum, in space group 229"}, "method": {"name": "r²SCAN without spin–orbit coupling, with a core electron lifted to the Fermi level on one atom in a supercell of 48 atoms, and the valence electrons relaxed (ΔSCF). Our own script subtracts the reference crystal's result", "program": "VASP 6.6.1", "known_error": "In our tests on 43 lines of metals it missed the measured shifts by 0.3 eV on average, and Pd's and Pt's in intermetallics were about 0.6 too high."}, "notes": ["A positive shift is a higher binding energy than the reference's. The initial-state part is from the level's depth in the ground state, and the screening part is positive where the hole is screened less well than in the reference. Satellites, vibrations and surfaces are left out.", "The level's depth is from the crystal's own cell, and the screening part from two runs of the supercell with the same settings, with the hole and without. There the hole's atom is a species of its own, and the others may have softer PAW files.", "The reference was calculated at its measured structure.", "The remaining notes are on the crystal's structure and ground state.", "A real form can lie above another if it is made at high pressure or temperature. DFT can also misrank two forms, as r²SCAN puts rutile above anatase, and hcp Co above bcc."], "values": {"binding_energy_from_the_fermi_level_eV": 21.76, "binding_energy_shift_eV": 0.16, "initial_state_part_eV": 0.05, "screening_part_eV": 0.11, "counted_from": "the Fermi level", "reference_counted_from": "the Fermi level"}, "structure": {"origin_choice": 2, "cell": {"a": 7.099}, "sites": [["Ta", "8a", 0.125, 0.125, 0.125], ["V", "16d", 0.5, 0.5, 0.5]], "relaxed_in": "r²SCAN", "starting_structure": "a measured one from the Crystallography Open Database"}, "ground_state": {"method": "r²SCAN", "program": "our DFT code", "energy_above_hull_meV_per_atom": 15, "magnetic_order": "none"}, "notes_on_the_results": {"notes": ["The remaining notes are on the crystal's structure and ground state.", "The crystal lies 15 meV per atom above another structure of this formula, one built by analogy in space group P6_3/mmc."]}, "run_times": {"this_property": ["VASP, r²SCAN ground state with its core levels, 2 runs: 19 s (1 atom, 23×23×23 k-mesh) and 40 s (6 atoms, 1,024 k-points) on 16 vCPUs.", "VASP, r²SCAN ΔSCF core-level binding energy from a ground state and a core-hole run, 2 runs: 5.0 min (27 atoms, 4×4×4 k-mesh) and 11 min (48 atoms, 3×3×3 k-mesh) on 16 vCPUs.", "Together these used 4.6 vCPU-hours.", "Its runs, timed or not, include those on its reference."]}}